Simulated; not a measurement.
{"formula": "K4Nb6O17", "space_group": "Pnma", "property": "a calculation that gave no result", "of": "the optical frequencies, with the atoms that move in each", "method": {"name": "lattice dynamics at Γ, starting from the crystal as relaxed in HSE06", "program": "our DFT code", "in_general": "The harmonic frequencies at the zone centre of the primitive cell are calculated in the ground state's own method and magnetic order, for a metal or an insulator. They leave out the longitudinal shift, anharmonicity and the rest of the zone, so they can't show that a crystal is stable. Against 15 or more crystals' measurements, r²SCAN's and HSE06's highest frequency was typically 2 or 3% off, more if soft. Our DFT code gives the force constants, or VASP the forces on displaced atoms, from which our own scripts take them. The scripts impose the crystal's symmetry and the acoustic sum rule, and find the modes."}, "notes": ["Its times may leave out other runs that it had begun."], "structure": {"cell": {"a": 33.39, "b": 7.803, "c": 6.485}, "sites": [["K", "4c", 0.0183, 0.25, 0.2253], ["K", "4c", 0.0821, 0.25, 0.6652], ["K", "4c", 0.2181, 0.25, 0.3353], ["K", "4c", 0.2812, 0.25, 0.8366], ["Nb", "4c", 0.4051, 0.25, 0.3529], ["Nb", "4c", 0.4503, 0.25, 0.8091], ["Nb", "8d", 0.1257, 0.0074, 0.2286], ["Nb", "8d", 0.1737, 0.0028, 0.7842], ["O", "4c", 0.0017, 0.25, 0.634], ["O", "4c", 0.1198, 0.25, 0.2062], ["O", "4c", 0.1682, 0.25, 0.7657], ["O", "4c", 0.3432, 0.25, 0.2757], ["O", "4c", 0.381, 0.25, 0.6887], ["O", "4c", 0.4291, 0.25, 0.1019], ["O", "4c", 0.4538, 0.25, 0.5059], ["O", "8d", 0.0687, 0.5121, 0.3006], ["O", "8d", 0.1087, 0.5131, 0.9036], ["O", "8d", 0.1485, 0.0024, 0.4861], ["O", "8d", 0.1782, 0.501, 0.0819], ["O", "8d", 0.2237, 0.5232, 0.7038]], "relaxed_in": "HSE06", "starting_structure": "a measured one from the Crystallography Open Database"}, "notes_on_the_results": {"notes": ["It was stopped before it finished."]}, "run_times": {"this_calculation": ["Our DFT code, HSE06 DFPT Γ-point phonons with their ground state, unfinished (108 atoms, 9 k-points): 17 h on 32 vCPUs (AMD EPYC)."]}}